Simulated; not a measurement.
{"formula": "CoTiO3", "space_group": "R-3", "property": "an insulator's onset of absorption, refractive index and limiting solar efficiency", "method": {"name": "an absorption spectrum, starting from the crystal as relaxed in r²SCAN+U (U = 2.3 eV on Co and 1.4 eV on Ti)", "program": "dft", "settings": {"gap": "own", "wavelength": 589, "thickness": 500}, "run_in": "r²SCAN+U", "by_quantity": ["optical gap: r²SCAN+U with independent particles and r²SCAN+U's gap, where absorption reaches 1 per μm", "birefringence: r²SCAN+U with independent particles and r²SCAN+U's gap, at 589 nm; in size", "birefringence: r²SCAN+U with independent particles and r²SCAN+U's gap, at long wavelengths; in size", "electronic permittivity: r²SCAN+U with independent particles and r²SCAN+U's gap; a mean over directions", "refractive index: r²SCAN+U with independent particles and r²SCAN+U's gap, at 589 nm; a mean over directions", "refractive index: r²SCAN+U with independent particles and r²SCAN+U's gap, at long wavelengths; a mean over directions"], "in_general": "Direct transitions are summed as independent particles, usually on r²SCAN's bands, and all are moved by one shift, to the chosen method's least direct gap. Excitons, local fields, phonons and spin–orbit coupling are left out. Abbe numbers are typically a quarter too high, and absorption near the edge is often only half the measured. The DFT code gives the shifted dielectric function and the gap's transitions, from few k-points, since it interpolates by k·p theory. Our own scripts work out the absorption, indices, Kane energy and a film's limiting efficiency under NREL's ASTM G173 spectrum."}, "notes": ["In a magnet one shift for all transitions is crude, and those within an ion's own shell, which colour many such crystals, are missing."], "structure": {"cell": {"a": 5.08, "c": 13.897}, "sites": [["Co", "6c", 0, 0, 0.1432], ["Ti", "6c", 0, 0, 0.3546], ["O", "18f", 0.0183, 0.3719, 0.9208]], "relaxed_in": "r²SCAN+U (U = 2.3 eV on Co and 1.4 eV on Ti)", "starting_structure": "a measured one from the Crystallography Open Database"}, "values": {"photon_energy_at_which_absorption_reaches_1_per_μm_in_eV": 2.96, "height_of_the_onset_of_absorption_above_the_band_gap_in_eV": 0.08, "Kane_energy_of_the_transition_across_the_least_direct_gap_in_eV": 0.0, "spread_of_the_onset_of_absorption_between_polarisations_in_eV": 0.0, "absorption_coefficient_at_589_nm_in_per_μm": 0, "limiting_solar_efficiency_of_a_film_500_nm_thick_in_%": 5.1, "refractive_index_at_589_nm": 2.54, "refractive_index_at_589_nm_if_that_lies_below_the_direct_gap": 2.54, "long-wave_refractive_index_by_independent_particles": 2.38, "electronic_permittivity_by_independent_particles": 5.67, "birefringence_at_589_nm": 0.177, "birefringence_at_589_nm_if_that_lies_below_the_direct_gap": 0.177, "long-wave_birefringence_by_independent_particles": 0.148, "Abbe_number": 9.6}, "notes_on_the_results": {"notes": ["Optical spectrum by independent particles, in the DFT code with r²SCAN+U, without excitons, local fields, phonons or spin–orbit coupling. The least direct gap is the same as in r²SCAN+U, 2.90 eV. The band gap in r²SCAN+U is 2.88 eV, and without phonons nothing is absorbed between the two.", "The transition across r²SCAN+U's least direct gap is forbidden or nearly so: its Kane energy 2|p|²/m is under 0.01 eV. No transition at that point up to 3.0 eV higher has a mean Kane energy of 1 eV.", "Averaged over polarisations, absorption reaches 1 per μm (10⁴ cm⁻¹) at 2.96 eV, which is 0.08 eV above the band gap of 2.88 eV, and 10 per μm at 3.19 eV. At 589 nm (2.10 eV) there is none.", "Up to 10 eV, the mean ε₂ has peaks of 5.1 at 3.9 eV, 4.9 at 4.4 eV, 6.8 at 6.5 eV and 7.1 at 7.6 eV.", "With the ions held, the mean permittivity is 5.67 in the static limit, for a long-wave index of 2.38 and a birefringence of 0.148. At 589 nm the mean refractive index is 2.54 (2.60 across c and 2.42 along c), with a birefringence of 0.177. The mean index rises by 0.1603 from 656 to 486 nm, for an Abbe number of 9.6.", "Sunlight (AM1.5G) offers 2.6 mA/cm² above the band gap of 2.88 eV, of which a film 500 nm thick on a mirror, with no reflection at its front, absorbs 2.2. With only the radiative loss of a perfect absorber with that gap, the film's efficiency would be 5.1%."]}, "run_times": {"this_calculation": ["r²SCAN+U single point with independent-particle optics, 2 runs (20 atoms, 256 k-points, spin-polarised): 32 s (1 k-point for the optics, 69 empty bands) and 18 min (90 empty bands) on 16 vCPUs (AMD EPYC)."]}}